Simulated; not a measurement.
{"material": "amorphous Sr₀.₉Lu₀.₁O₁.₀₅ on 4H-SiC", "family": "amorphous insulators on GaN and silicon carbide", "design": {"channel": "4H-SiC", "host": "Sr", "guest": "Lu", "share": 0.1, "nitrogen": 0}, "what": "one cell of amorphous Sr₀.₉Lu₀.₁O₁.₀₅", "formula": "Lu4Sr40O46", "method": "Quenched from the melt with the learned potential PET-MAD, which also gave the vibrations, and relaxed with its cell in r²SCAN (our DFT code). The gap with vibrations is from one snapshot, so its difference from the gap at rest is noisy. A gap is at Γ. It passes over one filled level for every 20 anions, and up to as many empty ones that are spread over fewer than ten atoms. The optical permittivity is from r²SCAN in VASP.", "check_against_measurements": {"summary": "Barriers for holes were compared with 18 photoemission values from three groups, mostly of simple oxides on GaN. A change of insulator within one group's values was 0.63 eV off, against 1.03 eV for predicting no change, but among the metal oxides alone it was hardly better than predicting no change. Barriers for electrons failed the same check (1.6 eV off, no better than no change), and oxynitrides, the interface's own dipole and the other properties are unchecked.", "properties": {"barrier for holes": {"bar": "missed, with an error in a change of 0.63 eV, where 0.5 was allowed and predicting no change gives 1.03", "least_change_taken_as_resolved": "0.65 eV"}}, "failed": {"barrier for electrons": "an error in a change of 1.63 eV, against a bar of 0.50 and 1.60 for predicting no change"}}, "known_limit": "Against 12 measured cases on GaN and SiC, ten of this method's conduction edges were within about 0.8 eV, as often high as low. MgO's was about 3 eV too low, and that of an oxide of Al and Ti 1.5 eV too high. So a change in the barrier for electrons between insulators was no better than predicting none.", "caveats": ["By our own rule, a cell is partly crystallised if its cations' strongest Bragg peak is over half a perfect crystal's. Glassy ones have 0.15 to 0.4 of it, and some lie between.", "The hybrid's gaps of these glasses can miss those of real films by about 2 eV either way. Silica's is 9.9 eV against a measured 8.9 (Afanas'ev and Stesmans, 2000), and MgO's barriers on GaN are 2.3 eV for holes and 0.1 for electrons, against a measured 1.2 and 2.8 (Supardan and colleagues, 2019)."], "quench_ps": 13.8, "partly_crystallised": false, "gap_ev": {"r2scan": 2.6, "hse06": 3.503, "dielectric_dependent_pbe0": 4.624, "dielectric_dependent_pbe0_with_vibrations": 4.426}, "cations": {"Lu": {"anions_around": 4.75, "median_bond_angstrom": 2.126}, "Sr": {"anions_around": 5.15, "median_bond_angstrom": 2.52}}, "largest_force_left_ev_angstrom": 0.032, "structure_from_learned_potential": {"lattice_angstrom": [[12.03, 0.0, 0.0], [0.0, 12.03, 0.0], [0.0, 0.0, 12.03]], "sites_fractional": [["Sr", 0.2309, 0.7284, 0.9498], ["Sr", 0.8753, 0.1329, 0.0612], ["O", 0.9622, 0.4172, 0.428], ["O", 0.2009, 0.934, 0.9767], ["Sr", 0.488, 0.5559, 0.8954], ["Sr", 0.8014, 0.5558, 0.4229], ["Sr", 0.1734, 0.4596, 0.4744], ["O", 0.1937, 0.2279, 0.8388], ["Sr", 0.0658, 0.685, 0.7272], ["Sr", 0.7607, 0.364, 0.9536], ["O", 0.5172, 0.9112, 0.2171], ["O", 0.1336, 0.2327, 0.5117], ["Sr", 0.3742, 0.2823, 0.195], ["Sr", 0.4666, 0.5353, 0.4183], ["O", 0.847, 0.642, 0.6273], ["O", 0.5766, 0.6999, 0.4189], ["O", 0.2715, 0.7324, 0.742], ["Lu", 0.2988, 0.3388, 0.9266], ["O", 0.9658, 0.8588, 0.143], ["O", 0.3088, 0.067, 0.2157], ["Sr", 0.1948, 0.0831, 0.3977], ["O", 0.397, 0.9201, 0.4488], ["O", 0.5356, 0.9683, 0.9406], ["O", 0.9018, 0.7076, 0.3513], ["O", 0.538, 0.1871, 0.2751], ["O", 0.3617, 0.4095, 0.5343], ["O", 0.651, 0.4229, 0.3733], ["O", 0.7032, 0.6826, 0.1822], ["Sr", 0.4507, 0.8293, 0.7944], ["O", 0.3325, 0.0298, 0.6914], ["Sr", 0.6528, 0.7623, 0.5901], ["Sr", 0.1432, 0.9246, 0.1819], ["Sr", 0.6967, 0.9859, 0.8329], ["Sr", 0.5189, 0.2897, 0.4732], ["O", 0.9936, 0.0741, 0.9097], ["Lu", 0.4621, 0.026, 0.5834], ["O", 0.0636, 0.5447, 0.1732], ["O", 0.7533, 0.0491, 0.1846], ["O", 0.8375, 0.3283, 0.1331], ["Sr", 0.6898, 0.8292, 0.3133], ["O", 0.2611, 0.6483, 0.4337], ["Sr", 0.9075, 0.9909, 0.2978], ["Sr", 0.7521, 0.0895, 0.5698], ["O", 0.4082, 0.3675, 0.7911], ["O", 0.9198, 0.4127, 0.8508], ["O", 0.041, 0.1272, 0.2004], ["Sr", 0.937, 0.819, 0.5183], ["Sr", 0.2899, 0.2457, 0.6418], ["O", 0.4226, 0.2393, 0.0079], ["O", 0.5839, 0.9307, 0.6719], ["O", 0.5682, 0.167, 0.6206], ["O", 0.1972, 0.3371, 0.0888], ["O", 0.2559, 0.7565, 0.1749], ["Sr", 0.3826, 0.915, 0.0638], ["O", 0.0259, 0.6796, 0.9187], ["Lu", 0.9637, 0.2548, 0.4867], ["Sr", 0.9265, 0.4577, 0.6581], ["O", 0.0665, 0.8716, 0.6678], ["Sr", 0.8971, 0.6759, 0.1475], ["Sr", 0.9627, 0.8719, 0.9473], ["Sr", 0.1645, 0.1376, 0.0371], ["Sr", 0.019, 0.352, 0.2161], ["O", 0.1222, 0.4994, 0.6578], ["Sr", 0.7314, 0.2471, 0.2859], ["Sr", 0.5884, 0.1014, 0.0846], ["O", 0.8846, 0.249, 0.6353], ["O", 0.2692, 0.5183, 0.9338], ["Sr", 0.3161, 0.5345, 0.6993], ["Sr", 0.9962, 0.2328, 0.7963], ["O", 0.1033, 0.8989, 0.3927], ["Sr", 0.7614, 0.6431, 0.8264], ["O", 0.8524, 0.1529, 0.4091], ["Sr", 0.6215, 0.7899, 0.0384], ["O", 0.7727, 0.8221, 0.907], ["O", 0.6995, 0.1728, 0.9245], ["O", 0.6632, 0.5317, 0.974], ["O", 0.4351, 0.7342, 0.9772], ["Sr", 0.1026, 0.7013, 0.3126], ["Sr", 0.2392, 0.8274, 0.5548], ["Sr", 0.5164, 0.1956, 0.8265], ["Sr", 0.0609, 0.4919, 0.9667], ["O", 0.5703, 0.6663, 0.7519], ["Lu", 0.4468, 0.0421, 0.3177], ["Sr", 0.6223, 0.5087, 0.1793], ["O", 0.3838, 0.1442, 0.46], ["O", 0.4264, 0.4792, 0.2295], ["Sr", 0.2686, 0.55, 0.1416], ["Sr", 0.1634, 0.9974, 0.7901], ["O", 0.7726, 0.9128, 0.4816], ["Sr", 0.4032, 0.7661, 0.3209]]}, "structure_after_r2scan": {"lattice_angstrom": [[11.948, -0.095, -0.08], [-0.095, 11.929, -0.162], [-0.08, -0.162, 12.241]], "sites_fractional": [["Sr", 0.2321, 0.7239, 0.9328], ["Sr", 0.8704, 0.136, 0.0666], ["O", 0.9542, 0.4209, 0.4238], ["O", 0.1983, 0.9297, 0.9761], ["Sr", 0.4932, 0.5507, 0.8865], ["Sr", 0.7945, 0.5638, 0.425], ["Sr", 0.17, 0.4618, 0.4738], ["O", 0.1876, 0.2223, 0.8307], ["Sr", 0.063, 0.6935, 0.714], ["Sr", 0.7516, 0.3643, 0.9575], ["O", 0.5109, 0.9092, 0.2193], ["O", 0.1341, 0.2479, 0.4982], ["Sr", 0.3724, 0.2819, 0.1884], ["Sr", 0.4665, 0.5338, 0.4226], ["O", 0.8535, 0.6503, 0.6285], ["O", 0.588, 0.6915, 0.4274], ["O", 0.2768, 0.7335, 0.736], ["Lu", 0.2955, 0.3335, 0.9205], ["O", 0.9652, 0.8597, 0.1442], ["O", 0.3037, 0.0677, 0.213], ["Sr", 0.179, 0.0981, 0.3787], ["O", 0.4185, 0.9102, 0.4524], ["O", 0.5388, 0.9579, 0.946], ["O", 0.9082, 0.7062, 0.3507], ["O", 0.5307, 0.1855, 0.2794], ["O", 0.3578, 0.4117, 0.5369], ["O", 0.6448, 0.4223, 0.3741], ["O", 0.6954, 0.6842, 0.193], ["Sr", 0.4603, 0.8279, 0.7945], ["O", 0.3554, 0.0417, 0.7085], ["Sr", 0.6638, 0.7656, 0.5965], ["Sr", 0.1479, 0.918, 0.1815], ["Sr", 0.7063, 0.9813, 0.8472], ["Sr", 0.5125, 0.2869, 0.4705], ["O", 0.9892, 0.0752, 0.9186], ["Lu", 0.4708, 0.0256, 0.586], ["O", 0.0606, 0.549, 0.1642], ["O", 0.7505, 0.0552, 0.1888], ["O", 0.8294, 0.3309, 0.1358], ["Sr", 0.6793, 0.8341, 0.3214], ["O", 0.2603, 0.6523, 0.4319], ["Sr", 0.9054, 0.9921, 0.2947], ["Sr", 0.7551, 0.0893, 0.5748], ["O", 0.4082, 0.3594, 0.7902], ["O", 0.9085, 0.4154, 0.8528], ["O", 0.0417, 0.1328, 0.207], ["Sr", 0.9465, 0.8271, 0.5098], ["Sr", 0.2878, 0.2431, 0.6343], ["O", 0.4176, 0.2334, 0.0049], ["O", 0.5976, 0.9395, 0.6804], ["O", 0.5744, 0.1705, 0.6087], ["O", 0.1956, 0.3383, 0.0818], ["O", 0.2612, 0.7543, 0.1743], ["Sr", 0.3826, 0.9037, 0.0648], ["O", 0.0261, 0.6798, 0.9013], ["Lu", 0.9614, 0.2608, 0.4867], ["Sr", 0.9209, 0.4593, 0.6618], ["O", 0.0791, 0.8824, 0.6584], ["Sr", 0.8891, 0.678, 0.1539], ["Sr", 0.9718, 0.8715, 0.9528], ["Sr", 0.1601, 0.1351, 0.042], ["Sr", 0.0135, 0.3601, 0.2171], ["O", 0.1155, 0.5031, 0.6539], ["Sr", 0.7294, 0.2461, 0.2917], ["Sr", 0.5835, 0.0955, 0.0895], ["O", 0.8895, 0.2512, 0.6372], ["O", 0.2654, 0.5149, 0.9227], ["Sr", 0.3087, 0.5295, 0.7033], ["Sr", 0.9875, 0.2311, 0.8037], ["O", 0.1092, 0.9023, 0.3859], ["Sr", 0.7738, 0.6411, 0.8315], ["O", 0.8512, 0.1506, 0.4116], ["Sr", 0.6228, 0.7754, 0.0371], ["O", 0.7795, 0.8171, 0.92], ["O", 0.6965, 0.1688, 0.9328], ["O", 0.6636, 0.5405, 0.9808], ["O", 0.4327, 0.7259, 0.9702], ["Sr", 0.1064, 0.6987, 0.3085], ["Sr", 0.2468, 0.831, 0.5474], ["Sr", 0.5057, 0.1769, 0.8259], ["Sr", 0.0566, 0.496, 0.9628], ["O", 0.5839, 0.6689, 0.7573], ["Lu", 0.4381, 0.04, 0.3216], ["Sr", 0.6198, 0.5053, 0.1845], ["O", 0.3726, 0.1357, 0.4651], ["O", 0.4223, 0.4836, 0.2313], ["Sr", 0.2701, 0.5503, 0.1298], ["Sr", 0.1756, 0.0034, 0.7919], ["O", 0.7767, 0.9116, 0.4829], ["Sr", 0.4085, 0.7577, 0.3192]]}, "run_times": ["r²SCAN and HSE06 on the channel's crystal in our DFT code (8 atoms): 8 s on 16 vCPUs (Intel Xeon).", "melt, quench and vibrations of the glass with PET-MAD, 6 runs (90 atoms): 527 to 1,215 s each on 4 vCPUs (Intel Xeon).", "r²SCAN relaxation of the glass in our DFT code, 6 runs (90 atoms): 305 to 1,094 s each on 16 vCPUs (Intel Xeon).", "levels of the glass in our DFT code, once with HSE06 and twice with dielectric-dependent PBE0, 6 runs (90 atoms): 444 to 927 s each on 16 vCPUs (Intel Xeon).", "melt and quench of the insulator on the channel with PET-MAD, 10 runs (270 atoms): 503 to 1,944 s each on 16 vCPUs (AMD EPYC, Intel Xeon).", "r²SCAN relaxation of the stack in our DFT code, 10 runs (366 atoms): 303 to 903 s each on 16 vCPUs (Intel Xeon)."]}